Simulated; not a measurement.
{"what": "The least recoil energy that knocks Cl off a surface, as in sputtering and in the ion step of plasma atomic layer etching", "surface": "a rearranged form of amorphous InGaZnO₄ with OH, then modified (added HCl: 1 in the cell, or 0.9 per nm²)", "kick": "It's given to the Cl atom, along the outward normal.", "series": "Other records change the material, its ending, the modifier, its coverage, the kicked atoms or the angle.", "method": "Born–Oppenheimer molecular dynamics in plane-wave PAW DFT, with r²SCAN in VASP, a cutoff of 400 eV and no dipole correction. It has Γ alone, Gaussian smearing of 0.08 eV, whose free energy it follows, and the PAW files Cl, Ga_d, H, In_d, O and Zn.", "search": "The kicked atoms are given one common velocity, and the rest start still, at 0 K. Velocity Verlet moves them on VASP's forces, with no thermostat and a time step that keeps each move under about 0.1 Å. As bonds stretch, the electrons are solved again from spin-polarised starts, and a lower state is taken. A trial near the threshold then goes back to about where that state became the lower. The energy that it still gains is added to the outward motion of the kicked atoms and their ligands. A trial ends once the leading atom has turned back, or has come clear, with whatever it carries, by 2.5 Å more than the covalent radii's sum and at least 4 Å, or by 0.8 Å less once it's over the whole slab and pulled by under 0.2 eV/Å. One that does neither in 1.6 ps or 700 steps, or that nears the slab's next image, counts as not leaving. One that is clear counts as leaving if it has energy to spare. That is its kinetic energy along the normal, less the binding that remains and the numerical drift of the total energy, of which a hot molecule, or one with atoms that weren't kicked, is charged only its rise's share. The binding comes from the slab and the fragment calculated apart, each neutral and as it stands. Kicks are tried until one that takes it off and one that doesn't lie within 6%. That assumes that a stronger kick never does less, which can fail where the atom runs into others or can take them with it. Where that seemed likely, a weaker kick was tried too.", "limits": "This is one site and one direction, and counts only the first flight. What leaves is taken to be neutral, and the electrons stay in their lowest state that was found. Their total spin is free to change, which a real flight may be too quick for, and would then cost more. There are no vibrations, which would spread the threshold, and no spin–orbit coupling, which would lower it for a heavy open-shell atom. It isn't the ion energy at which sputtering begins, since an ion passes on only part of its energy, and that has to be turned outwards.", "check_against_measurements": "Three thresholds in r²SCAN were checked against electron-beam damage. A threshold's largest part is the energy to free an atom, which was checked by 24 elements' cohesive energies, without zero-point or spin–orbit terms. In r²SCAN those are a mean of 0.36 eV (6%) off, and the differences between elements 0.51 eV (25%), of which 94% have the right sign. The three thresholds meet the marks that were set beforehand, and those differences miss theirs, of 20%. Neither check has a surface of this sort, so it's unchecked.", "slab": "Ga₁₂In₁₂Zn₁₂ClH₁₅O₅₅, over 116 Å². The slab was cut from a glass that the learned potential PET-MAD-S 1.6 quenched from the melt, and that r²SCAN+rVV10 relaxed to zero stress. Its lower part is held, and carries three split water molecules. That potential placed the water, and annealed the slab, and r²SCAN+rVV10 then chose among several forms. This is one patch of 1.2 nm² of one glass, whose sites differ from each other and from other patches'. All that, and any count in its name, describes the surface as it was first made. A further search with nothing added, on learned potentials and then in DFT, found a rearranged form, which is the start here. Its energy against the first, in eV a cell, is -0.44 in r²SCAN+rVV10, -0.20 in RPBE and -0.43 in rev-vdW-DF2. Back bonds broken: 3 Ga–O, 2 In–O and 1 Zn–O. New ones: 2 In–O, 1 Ga–O and 1 Zn–O. A real surface needn't have this form. The modified layer is the lowest, in r²SCAN+rVV10 in our DFT code, of those that learned potentials proposed after 3,932 trial structures. A plasma leaves a layer that is less ordered, and often thicker. Its lattice is r²SCAN+rVV10's, from our DFT code. Its free atoms were relaxed in r²SCAN in VASP, to a largest force of 0.03 eV/Å.", "threshold_in_r²SCAN": {"eV": 4.72, "between_eV": [4.566, 4.817], "found": "where the spare energy vanishes, by interpolation", "the_Cl_leaves_just_above_it_as": "Cl", "ratio_to_the_frozen_removal_energy": 1.11}, "doubts": ["Some of these results are doubtful; see the notes after them."], "the_kicked_atoms": {"about": "In r²SCAN, before the kick. Bonds are judged by distance, up to 1.25 times the covalent radii's sum, but none is counted between a compound's cations, and only one for an H on a non-metal. Bader's charges scatter by about 0.1 e between like atoms.", "kicked_mass_Da": 35.5, "depth_of_the_Cl_under_the_highest_atom_Å": 0.0, "bonds_to_the_rest_Å": {"Cl–In": [2.41]}, "Bader_charges_e": {"the_kicked_Cl": -0.66, "mean_of_the_atoms_that_hold_it": {"In": 1.89}}, "the_slab's_gap_on_these_k_points_eV": 2.09}, "frozen_removal_energy": {"about": "The energy to take the kicked atoms far away with every atom frozen, theirs and the slab's, as single points on the r²SCAN structure. The slab and the free atoms are each neutral, and each the lowest that a few starting spins led to. The other methods start from r²SCAN's electronic states, and only rVV10 has long-range dispersion. Nothing relaxes, so it's more than a desorption energy.", "eV": {"r²SCAN": 4.24, "r²SCAN+rVV10": 4.34, "PBEsol": 4.18, "RPBE": 3.77, "HSE06": 4.22}, "the_methods": "agree that it costs energy", "spread_eV": 0.57, "spread_%_of_r²SCAN's": 13.5, "moments_in_r²SCAN_μB": {"free Cl": 1, "the slab that is left": 1.0}}, "trials_in_r²SCAN": [{"kick_eV": 4.566, "outcome": "Cl comes clear, but would fall back", "after_fs": 85, "steps_calculated": 57, "highest_rise_Å": 3.03, "kinetic_energy_along_the_normal_eV": 1.16, "binding_that_remains_eV": 1.26, "spare_eV": -0.16, "drift_of_the_total_energy_%_of_the_kick": 1.3}, {"kick_eV": 4.817, "outcome": "Cl leaves", "after_fs": 79, "steps_calculated": 53, "highest_rise_Å": 3.0, "kinetic_energy_along_the_normal_eV": 1.44, "binding_that_remains_eV": 1.28, "spare_eV": 0.1, "drift_of_the_total_energy_%_of_the_kick": 1.3}, {"kick_eV": 5.082, "outcome": "Cl leaves", "after_fs": 75, "steps_calculated": 50, "highest_rise_Å": 2.98, "kinetic_energy_along_the_normal_eV": 1.71, "binding_that_remains_eV": 1.29, "spare_eV": 0.36, "drift_of_the_total_energy_%_of_the_kick": 1.2}, {"kick_eV": 6.229, "outcome": "Cl leaves", "after_fs": 61, "steps_calculated": 41, "highest_rise_Å": 2.92, "kinetic_energy_along_the_normal_eV": 2.91, "binding_that_remains_eV": 1.34, "spare_eV": 1.51, "drift_of_the_total_energy_%_of_the_kick": 0.9}], "the_slowest_flight_that_left": {"about": "In r²SCAN, after the kick of 4.817 eV. The rise, the kinetic energy and the pull are along the normal, for the centre of mass of the kicked atoms with any ligands that hung on them, less any that have broken away. Their moment is that within the PAW spheres, which hold only part of it.", "columns": ["fs", "rise_Å", "kinetic_energy_eV", "the_cell's_potential_energy_eV", "pull_back_eV_per_Å", "moment_μB"], "rows": [[10.3, 0.52, 4.28, 0.53, 1.59, 0.0], [22.3, 1.06, 3.37, 1.38, 1.59, 0.0], [34.3, 1.55, 2.67, 2.02, 1.29, 0.0], [47.8, 2.03, 2.12, 2.55, 0.98, 0.0], [62.8, 2.51, 1.71, 2.92, 0.7, 0.0]], "hardest_pull_eV_per_Å": 1.71, "at_a_rise_of_Å": 0.73, "as_Cl_comes_clear": {"angle_from_the_normal_deg": 16, "kinetic_energy_of_its_sideways_motion_eV": 0.13, "kinetic_energy_of_the_slab_eV": 0.16, "largest_move_of_an_atom_of_the_slab_Å": 0.96}}, "least_energy_of_a_particle_that_could_give_the_kick": {"about": "By the kinematics of one elastic head-on collision, from the r²SCAN threshold. They hold only for one direct hit from behind the atom, as by an electron that has crossed a thin foil, and aren't thresholds for a plasma's ions.", "an_ion_eV": {"He": 12.9, "Ne": 5.11, "Ar": 4.74, "Kr": 5.65, "Xe": 7.05}, "an_electron_keV": 71.3}, "tests_of_the_method": {"The frozen removal energy in r²SCAN on a shifted 2×2 mesh": {"eV": 4.38, "difference_eV": 0.14, "difference_%": 3.4}}, "structure": {"about": "In Å, with atoms counted from 0.", "cell": [[10.829, 0.0, 0.0], [0.318, 10.751, 0.0], [0.0, 0.0, 25.8]], "symbols": ["O", "O", "Zn", "Zn", "O", "In", "In", "O", "O", "O", "Zn", "O", "O", "In", "Ga", "Ga", "O", "O", "O", "O", "O", "Zn", "O", "In", "In", "O", "O", "O", "O", "In", "O", "In", "Zn", "O", "Ga", "Zn", "In", "O", "Zn", "O", "O", "H", "H", "O", "H", "H", "O", "H", "H", "In", "O", "O", "O", "O", "Ga", "O", "O", "Zn", "O", "O", "Ga", "O", "O", "O", "O", "Ga", "Ga", "In", "Zn", "O", "Zn", "In", "In", "Ga", "O", "O", "O", "O", "Ga", "O", "O", "Zn", "O", "Zn", "O", "O", "O", "O", "O", "Ga", "O", "Ga", "Ga", "O", "O", "O", "O", "H", "H", "H", "H", "Cl", "H", "H", "H", "H", "H"], "positions": [[8.868, 9.608, 3.05], [4.489, 2.702, 5.114], [3.717, 7.121, 3.902], [6.086, 3.032, 4.03], [6.423, 4.947, 3.963], [3.377, 4.463, 5.578], [2.622, 1.39, 5.402], [1.716, 3.176, 5.243], [3.888, 10.652, 4.162], [0.259, 7.92, 5.051], [0.766, 6.134, 4.088], [2.601, 5.678, 4.016], [10.501, 5.272, 5.447], [7.698, 0.346, 4.124], [4.83, 9.322, 5.173], [9.493, 8.29, 4.071], [5.386, 7.717, 4.442], [3.435, 8.628, 6.243], [8.09, 4.944, 6.619], [6.345, 10.305, 5.376], [8.415, 7.617, 5.45], [1.709, 9.127, 5.236], [9.246, 10.39, 5.787], [6.727, 6.307, 5.645], [10.23, 7.105, 6.838], [7.258, 2.042, 5.269], [2.184, 5.177, 7.183], [3.678, 0.929, 7.12], [9.913, 2.411, 6.734], [0.573, 3.853, 6.89], [4.987, 5.459, 6.582], [7.68, 9.351, 6.783], [4.381, 7.154, 7.381], [0.994, 0.127, 5.881], [10.218, 0.599, 6.681], [8.079, 2.971, 6.749], [5.629, 1.426, 6.6], [6.286, 7.765, 7.385], [2.419, 8.978, 7.968], [6.467, 2.804, 7.964], [10.09, 6.826, 2.95], [9.985, 6.903, 2.0], [9.552, 5.044, 5.396], [6.706, 1.677, 2.732], [6.159, 1.301, 2.038], [6.772, 5.285, 3.134], [2.513, 8.651, 3.381], [1.832, 8.44, 2.737], [3.297, 10.146, 3.561], [2.346, 5.432, 9.238], [0.552, 8.505, 7.815], [3.362, 7.395, 8.976], [10.419, 5.431, 8.205], [7.144, 5.671, 9.205], [10.296, 9.282, 9.115], [8.776, 8.262, 8.452], [6.615, 0.109, 8.014], [5.753, 4.592, 8.211], [2.396, 10.41, 9.175], [1.434, 2.344, 8.178], [2.824, 1.245, 8.738], [9.822, 0.314, 8.546], [4.245, 4.521, 9.455], [3.434, 1.872, 10.387], [8.802, 3.04, 9.451], [8.779, 4.885, 8.796], [7.115, 7.508, 9.043], [7.345, 1.402, 9.425], [4.263, 7.993, 10.642], [4.766, 6.456, 11.908], [9.45, 0.711, 12.096], [1.91, 2.569, 11.936], [10.704, 2.134, 9.496], [4.638, 3.244, 10.687], [7.099, 5.18, 12.494], [8.266, 8.182, 12.1], [0.434, 1.13, 11.255], [10.215, 6.521, 12.856], [7.842, 3.8, 11.48], [7.988, 0.073, 10.931], [1.055, 3.922, 10.45], [10.24, 8.451, 12.478], [8.904, 2.595, 12.465], [1.791, 10.139, 11.0], [3.742, 3.842, 12.272], [6.404, 2.767, 10.872], [6.159, 8.479, 10.239], [9.189, 5.162, 10.857], [11.046, 8.918, 10.739], [8.438, 6.378, 12.268], [0.478, 3.937, 12.975], [7.112, 9.479, 11.493], [0.155, 5.265, 11.586], [10.299, 10.144, 13.422], [5.76, 10.114, 12.525], [2.905, -1.604, 11.794], [1.426, 6.463, 10.857], [1.091, 7.39, 10.72], [5.963, 10.901, 13.043], [3.576, -1.079, 12.275], [9.689, 3.062, 12.828], [2.439, 1.237, 13.878], [5.662, 6.039, 12.055], [11.125, 10.396, 13.86], [4.152, 3.58, 13.11], [4.129, 5.751, 12.121], [0.57, 4.292, 13.869]], "held_atoms": [0, 1, 2, 3, 4, 5, 6, 7, 8, 9, 10, 11, 12, 13, 14, 15, 16, 17, 18, 19, 20, 21, 22, 23, 24, 25, 26, 27, 28, 29, 30, 31, 32, 33, 34, 35, 36, 37, 38, 39, 40, 41, 42, 43, 44, 45, 46, 47, 48], "kicked_atoms": [101], "direction_of_the_kick": [0, 0, 1], "moves_of_over_0.2_Å_by_the_end_of_the_trial_at_4.817_eV": {"O 84": [0.03, -0.27, 0.19], "H 98": [-0.08, -0.86, 0.43], "Cl 101": [-0.2, 0.38, 3.0], "H 103": [-0.44, -0.08, 0.4], "H 104": [0.12, -0.24, 0.15], "H 105": [-0.02, 0.32, 0.36]}}, "notes_on_the_results": {"doubts": ["At 4.817 eV, Cl came clear with no moment, though it has an odd number of electrons when neutral. So it's probably an ion there, and the binding that remains, 1.28 eV (27% of the kick), includes the cost of making it neutral. As an ion, it may leave after a weaker kick."]}, "run_times": ["r²SCAN relaxation in VASP (107 atoms): 1,637 s on 32 vCPUs (AMD EPYC).", "single point in VASP (r²SCAN), 8 runs (106 to 107 atoms): 109 to 1,066 s each on 32 vCPUs (AMD EPYC, Intel Xeon).", "single points of a free atom or molecule in VASP, in several spin states (r²SCAN) (1 atoms): 31 s on 16 vCPUs (AMD EPYC).", "a leg of a r²SCAN trajectory in VASP, 4 runs (107 atoms): 2,791 to 4,409 s each on 32 vCPUs (AMD EPYC, Intel Xeon).", "single points in VASP (r²SCAN, r²SCAN+rVV10, PBEsol, RPBE), 2 runs (106 to 107 atoms): 209 to 547 s each on 32 vCPUs (AMD EPYC).", "single points of a free atom or molecule in VASP, in several spin states (r²SCAN, r²SCAN+rVV10, PBEsol, RPBE) (1 atoms): 41 s on 16 vCPUs (AMD EPYC).", "r²SCAN single point in VASP, with Bader's charges by critic2 (107 atoms): 182 s on 32 vCPUs (AMD EPYC).", "single points in VASP (r²SCAN, HSE06), 2 runs (106 to 107 atoms): 616 to 1,107 s each on 32 vCPUs (AMD EPYC).", "single points of a free atom or molecule in VASP, in several spin states (r²SCAN, HSE06) (1 atoms): 42 s on 16 vCPUs (Intel Xeon)."]}